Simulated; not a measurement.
{"formula": "In2Sn3S7", "space_group": "P2_1/m", "property": "lattice thermal conductivity", "of": {"temperature_K": 600}, "method": {"name": "the phonons' Boltzmann equation with three-phonon, four-phonon and isotope scattering, and wave-like tunnelling between branches, on forces from r²SCAN", "program": "The DFT code, phono3py 4.13 and FourPhonon 1.3, with our own scripts for the force constants", "known_error": "In our tests near 300 K, some in PBEsol, crystals that were too anharmonic for this method or had imaginary modes came out at 0.3 to 4 times the measured value."}, "notes": ["The crystal is taken as perfectly ordered, and any mixing of its elements on one kind of site, as in a solid solution, would usually lower the conductivity, and greatly if their masses differ widely.", "An element's sites are numbered in the order in which the structure lists them.", "Wavevectors q are in the reciprocal axes of the conventional cell.", "The values leave out spin–orbit coupling."], "caution": "Some of these results are doubtful; see the notes after them.", "structure": {"cell": {"a": 11.529, "b": 3.791, "c": 13.237, "beta": 105.67}, "sites": [["In", "2e", 0.0193, 0.25, 0.1247], ["In", "2e", 0.9717, 0.25, 0.6095], ["Sn", "2e", 0.302, 0.25, -0.0152], ["Sn", "2e", 0.3414, 0.25, 0.7202], ["Sn", "2e", 0.3894, 0.25, 0.389], ["S", "2e", 0.1053, 0.25, 0.8191], ["S", "2e", 0.1555, 0.25, 0.3275], ["S", "2e", 0.5892, 0.25, 0.734], ["S", "2e", 0.6037, 0.25, 0.1266], ["S", "2e", 0.6195, 0.25, 0.475], ["S", "2e", 0.8603, 0.25, 0.9394], ["S", "2e", 0.8833, 0.25, 0.4104]], "relaxed_in": "r²SCAN", "starting_structure": "a calculated one from the Materials Project"}, "values": {"conductivity_W_per_m_K": null}, "ground_state": {"method": "r²SCAN", "program": "dft", "energy_above_hull_meV_per_atom": 41, "magnetic_order": "none"}, "notes_on_the_results": {"notes": ["The conductivity isn't settled, since at 600 K the calculated widths of its phonons are on average 24.7% of their frequencies, counting none as over 100%, and we trust this perturbation theory only up to 8%. The fitted force constants give no imaginary phonon.", "The solution itself came to 0.50 W/(m K), as a mean over directions. That and the figures below may be far off, and count as no values. In our tests, crystals that were too anharmonic mostly came out at 0.4 to 0.9 times their measured conductivities, but CuI at 4 times. The force constants were fitted to the forces in 70 randomly displaced supercells, with Born charges found by perturbation theory with r²SCAN.", "By direction, the solution came to 0.44 W/(m K) along a, 0.65 along b and 0.43 along c, and its principal values are 0.37, 0.47 and 0.65. The lowest lies 34° from the normal to a and b.", "The heat capacity is 1.75 MJ/(m³ K). In displacements as large as classical thermal motion's, the cubic forces are 27% of the harmonic ones. The strongest bonds set that figure, which says little of a loosely held atom. Over all the modes, most of which carry little heat, the phonons' widths are on average 24.7% of their frequencies. Four-phonon collisions make 27% of the scattering of those that carry the heat.", "Half of the heat is carried by phonons below 63 cm⁻¹, and nine tenths below 222, in a spectrum that reaches 321. Half is carried by free paths of over 0.68 nm, in modes that hold 2.8% of the heat capacity. Half is carried by phonons that are faster than 1.4 km/s, and half by those that live longer than 0.51 ps. These medians follow whichever modes still carry the heat, so more scattering can raise them.", "By frequency, in steps of 25 cm⁻¹ from zero, the shares of the heat are 29, 15, 15, 13, 8, 3, 1, 2, 4 and 5%, with 5% above 250. By branch, counted from the lowest at each wavevector, the first 6 carry 17, 10, 7, 1, 4 and 2%, and the other 66 together 59%.", "These are the 8 modes with the largest shares of the heat on this mesh of 325 wavevectors, each with its number of equivalent wavevectors, its frequency, speed and lifetime, and their joint share: branch 1 at q = (1/5, 0, −1/5), ×2, 14 cm⁻¹, 2.0 km/s, 13 ps, 3.5%; branch 1 at q = (1/5, 0, 0), ×2, 11 cm⁻¹, 1.8 km/s, 15 ps, 3.1%; branch 2 at q = (0, 0, 1/5), ×2, 11 cm⁻¹, 2.1 km/s, 12 ps, 3.0%; branch 1 at q = (0, 0, 1/5), ×2, 11 cm⁻¹, 2.0 km/s, 10 ps, 2.4%; branch 1 at q = (0, 1/13, 0), ×2, 13 cm⁻¹, 1.9 km/s, 7.0 ps, 2.2%; branch 3 at q = (1/5, 0, 0), ×2, 23 cm⁻¹, 2.9 km/s, 3.1 ps, 1.8%; branch 2 at q = (1/5, 0, −1/5), ×2, 15 cm⁻¹, 2.1 km/s, 5.6 ps, 1.6%; branch 2 at q = (0, 1/13, 1/5), ×4, 17 cm⁻¹, 2.1 km/s, 2.9 ps, 1.6%. The modes nearest Γ also stand for the longer waves that the mesh misses, so their shares, and those of the lowest frequencies, depend on the mesh. The four-phonon rates are sampled at random, so the lifetime and share of a mode that is scattered mostly that way can be far off.", "It would be 12% higher without four-phonon scattering, the same with one isotope of each element, and the same by relaxation times. Tunnelling between modes gives 76% of it, or 0.38 W/(m K), which is left out of the shares of the heat above. Our own correction for the longest sound waves, which phono3py's mesh samples poorly, gives 2% of the conductivity. In grains of 100 nm, whose walls scatter every phonon, it is 0.49 W/(m K), or 98% as much. That includes 0.38 W/(m K) of tunnelling, which was calculated again with the walls' scattering added to the modes' widths. Of the heat in those grains, tunnelling aside, half is carried below 66 cm⁻¹ and nine tenths below 224, and the lowest three branches carry 30%. With tunnelling, the conductivity within such a grain is 0.43 W/(m K) along a, 0.64 along b and 0.42 along c. Tunnelling isn't calculated again for the mean values without four-phonon scattering and with one isotope of each element, but is held at 0.38 W/(m K).", "By the fitted force constants, the lowest optical mode at Γ is 27 cm⁻¹, with 68% of its kinetic energy on Sn (34% on Sn1 and 31% on Sn2), 20% on In and 13% on S; and the lowest mode of the waves that double the cell, at q = (0, 0, 1/2), is 18 cm⁻¹, with 73% of its kinetic energy on Sn (38% on Sn2 and 20% on Sn3), 17% on S and 10% on In. Under 40 cm⁻¹ the fit can be off by tens of cm⁻¹, and can hide a weak instability. A mode can be low because its atoms are heavy, so these shares needn't show which atom is held most loosely.", "At 600 K its phonons are strongly damped. Heat then also shifts their frequencies, which is left out, and can change the value by a third or more.", "A separate calculation of its harmonic spectrum, by frozen waves, found no imaginary mode at its own wavevectors.", "The remaining notes are on the crystal's structure and ground state.", "At its size, the gap in r²SCAN is typically 20 to 40% too narrow, by our tests, and can be under half the real one."]}, "run_times": {"this_property": ["Drawing of randomly displaced supercells: 2 s on 4 vCPUs (Intel Xeon).", "r²SCAN single point, 74 runs: from 15 s (72 atoms, 2×2×2 k-mesh) to 69 s (120 atoms, 2×2×2 k-mesh) on 16 vCPUs, summing to 40 min.", "r²SCAN DFPT permittivity and Born charges with their ground state (24 atoms, 72 k-points, further k-points of its own for the field's response): 2.1 min on 16 vCPUs (AMD EPYC).", "phono3py and FourPhonon, phonon Boltzmann transport with three-phonon scattering and randomly sampled four-phonon processes, after a fit of force constants to given forces (24 atoms, 325 three-phonon q-points): 9.8 min on 16 vCPUs (Intel Xeon).", "Together these used 14 vCPU-hours."]}}